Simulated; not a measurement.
{"formula": "Mg2AuInS4", "space_group": "I-42m", "property": "refractive index and optical absorption", "method": {"name": "r²SCAN by independent particles, moved to HSE06's gap, without excitons, local fields, phonons or spin–orbit coupling", "program": "dft", "known_error": "In our tests on 54 crystals with direct gaps over 1.2 eV, it missed the refractive index measured below the gap by 3% on average, while Abbe numbers were about a quarter too high, and absorption near the edge was often only half the measured."}, "notes": ["If p, d or f levels of Au form a band edge, spin–orbit coupling mixes them, which can shrink the spread between polarisations.", "The onsets share the error of HSE06's gap. In our tests on 150 semiconductors to which it gave 1 to 4 eV, HSE06 missed the measured gap by 0.3 eV on average, and was up to about 1 eV too narrow in ionic ones.", "The remaining notes are on the crystal's structure and ground state.", "The gap in r²SCAN is typically 20 to 30% too narrow, by our tests.", "With spin–orbit coupling a gap in r²SCAN is usually too narrow, so it needn't be nearer the real one than the gap without."], "caution": "Some of these results are doubtful; see the notes after them.", "structure": {"cell": {"a": 5.773, "c": 11.212}, "sites": [["Mg", "4d", 0, 0.5, 0.25], ["Au", "2a", 0, 0, 0], ["In", "2b", 0, 0, 0.5], ["S", "8i", 0.2454, 0.2454, 0.3708]], "relaxed_in": "r²SCAN", "starting_structure": "a calculated one from the Alexandria database"}, "values": {"refractive_index_at_long_wavelengths": 2.32, "electronic_permittivity": 5.37, "refractive_index_at_589_nm": 2.54, "refractive_index_at_589_nm_by_polarisation": {"across c": 2.58, "along c": 2.45}, "birefringence_at_long_wavelengths": 0.054, "birefringence_at_589_nm": 0.13, "abbe_number": null, "onset_of_direct_absorption_at_1_per_μm_eV": 2.19, "onset_above_band_gap_eV": 0.04, "onset_of_direct_absorption_at_10_per_μm_eV": 3.28, "direct_absorption_at_589_nm_per_μm": 0, "efficiency_of_an_ideal_solar_cell_0.5_μm_thick_by_direct_absorption_percent": 18.0}, "ground_state": {"method": "r²SCAN", "program": "dft", "energy_above_hull_meV_per_atom": 90, "magnetic_order": "none"}, "notes_on_the_results": {"notes": ["Every transition is moved up by 0.59 eV, which makes the least direct gap 2.16 eV, as in HSE06. That is also its band gap.", "The transition across r²SCAN's least direct gap, at Γ, is allowed: its Kane energy 2|p|²/m is 3.65 eV, as a mean over polarisations (5.5 across c and 0.00 along c). That is summed over the 2 transitions within about 0.03 eV of the lowest.", "Some polarisation reaches 1 per μm at 2.18 eV, and at 2.33 eV all of them do, a spread of 0.15 eV. By axis, it is first reached at 2.18 eV across c and 2.33 eV along c.", "Up to 9 eV, the mean ε₂, smoothed by 0.1 eV, has peaks of 4.4 at 3.7 eV, 3.8 at 4.8 eV and 9.5 at 7.8 eV.", "The mean index rises by 0.1399 from 656 to 486 nm, for an Abbe number of 11.0, which doesn't count, since the crystal absorbs at or near those wavelengths.", "Sunlight (AM1.5G) offers 11.4 mA/cm² above the band gap of 2.16 eV, of which a film 500 nm thick on a mirror, with no reflection at its front, absorbs 10.5. With only the radiative loss of a perfect absorber with that gap, a film's efficiency would be 18.0%.", "Spin–orbit coupling, which is left out, narrows the least direct gap by 0.11 eV, and may move the onsets by as much. The absorption at 589 nm could then be much stronger."]}, "run_times": {"this_property": ["HSE06 single point with band energies (8 atoms, 75 k-points, bands at 5 k-points): 18 s on 16 vCPUs (AMD EPYC).", "r²SCAN single point with independent-particle optics (8 atoms, 5×5×5 k-mesh, 74 bands, k·p interpolation between the k-points): 33 s on 4 vCPUs (AMD EPYC).", "r²SCAN single point with independent-particle optics (8 atoms, 5×5×5 k-mesh, 1 k-point for the optics, 15 empty bands): 14 s on 4 vCPUs (AMD EPYC).", "Together these used 7.9 vCPU-minutes."]}}